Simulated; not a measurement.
{"film": "amorphous Ga–Zn oxide (Ga:Zn = 1:2)", "defect": "one H in an oxygen vacancy", "method": "Plane-wave PAW DFT in VASP 6.6.1, with the potentials In_d, Ga_d_GW, Zn, O and H, at 450 eV, in a periodic amorphous cell of about 72 metal atoms, made self-consistent at the one k-point (¼, ¼, ¼). Each run begins with a rough one in PBEsol, which in a charged cell gives a BRMIX warning, as it starts from neutral atoms. Every run is a single point at a structure that r²SCAN relaxed in our DFT code, in a cell that a learned potential had quenched. A defect's structure is a minimum from a search about one site. It needn't be the lowest there, nor its charge the stable one. The cell has one defect for about 100 O, and a uniform background cancels any charge. Its O are matched to the perfect film's by the least movement, which also names any vacant site, and a distance from the defect is from the nearest of that site and its H. r²SCAN and LAK are meta-GGAs, and HSE06 is a screened hybrid. A shift is a core electron's binding energy, as XPS sees it, less its element's mean in the perfect cell. An initial-state shift has no hole, and is that of the depth of r²SCAN's 1s level, for the metals too. A shift with the hole comes from the cost in total energy of taking an electron from one atom's O 1s, In 3d, Ga 2p or Zn 2p shell and out of the cell, while the valence electrons relax, without spin, and the atoms and the other core electrons are held. That cost less the 1s level's depth is set against its mean over eight O, or two atoms of that metal, drawn at random from the perfect cell, and the difference is added to the initial-state shift. A defect's cell is aligned with the perfect one on the levels of the half of the atoms that lie furthest from the defect. The atoms described are any hydroxyl's O, the nearest metal to any H on metal and, where electrons are trapped, the nearby metal or pair of metals whose spheres gain most s electrons in r²SCAN. Beside an H, those must also match the metals that hold the electrons in our DFT code. If that leaves no O or no metal, the most changed one is added, which is that within 4 Å whose 1s level the defect moves most, up or down. In, Ga and Zn count as bonded to O within 2.65, 2.35 and 2.5 Å, and to H within 2.45, 2.2 and 2.25, and H to O within 1.3.", "film's_making": "The film is modelled by 7 cubic, periodic and stoichiometric cells of 156 atoms, with no surface and no hydrogen of their own. A learned potential cooled each from a melt, at 30 K/ps from 1,900 to 700 K, at no pressure. Most compositions were cooled more slowly, but those like this one then tend to crystallise. 1 more of this film's cells was dropped for beginning to crystallise. r²SCAN relaxed the cells to zero pressure, though a cube keeps a shear stress of about 1 GPa, and aged them: it put a vacancy (neutral, and +2) or a proton at each O, or a hydride beside each metal atom, relaxed, undid that and relaxed again, and kept any form that was over 0.04 eV lower with no O–O or metal–metal bond. A wider search can still find lower ones. A sputtered or ALD film isn't made so, and its structure may differ.", "known_errors": "An initial-state shift can have the wrong sign beside a defect: in our first 450 or so defects, r²SCAN's hole added 0.4 to 1.0 eV at a hydroxyl, and took 0.3 to 1.0 eV from a metal with trapped electrons, 0.2 ± 0.1 from a hydride's metal and 0.1 ± 0.2 from an O beside a vacancy. Beside a charged defect that was alone, with no free carriers, the shifts would be roughly 0.2 eV higher for each positive charge and lower for each negative one, which can be 100% of them, and that isn't added. The few drawn atoms leave the zero of the shifts with a hole unsure by about 0.04 eV, or 8% of a shift of 0.5 eV. In five defects' cells, a cutoff of 600 eV or four k-points moved r²SCAN's shifts by at most 0.01 eV, or 2% of their mean size. Between gases, such shifts were within about 5% of those of PySCF with all electrons, though each metal had only two or three gases. No larger cell was tried, and no second code has repeated a film.", "lab_check": "Against hydroxyls' measured O 1s shifts in eight crystalline hydroxides and oxyhydroxides, r²SCAN's were 14% (0.16 eV) off on average, mostly too small, which passes our bar of 25%. LAK's and HSE06's were 12% off. In amorphous InGaZnO₄, ZnGa₂O₄ and ZnAl₂O₄, seven separations of O 1s from a metal's line, less the same in that metal's own oxide, were 92% (0.23 eV) off in r²SCAN, which misses that bar, though the sources themselves scatter by 0.1 to 0.3 eV. The shifts of metal–metal bonds in GaSe and InSe had the right sign and were 33% too small, but are too few for a test. No shift at a vacancy or a hydride was checked.", "series": "XPS shifts: single H atoms in oxygen vacancies in amorphous Ga–Zn oxide (Ga:Zn = 1:2)", "cell": {"name": "cell 2, site 134, from a later search", "atoms_with_no_defect": "Ga24 Zn48 O84", "side_Å": 12.45, "film's_density_g/cm³": 5.14}, "charge": "−1", "hydrogen_is": "H on metal", "metals_about_the_vacant_site_in_the_perfect_film": "Zn4", "atoms_within_4_Å_of_the_defect_or_described_below,_by_their_numbers_in_this_cell,_xyz_in_Å": "the vacant site: 1.54 0.96 0.20; H 155: 0.00 0.00 0.00; Zn 63: 1.07 -1.06 -0.60; Zn 64: 2.38 0.52 1.68; Zn 46: 0.48 2.23 -0.51; Zn 61: -1.78 0.32 -0.10; Zn 24: 2.64 2.58 0.41; O 109: -1.70 -0.41 1.92; O 138: -0.45 -2.62 0.17; O 127: -1.44 2.24 -0.49; Zn 66: -0.27 -1.76 2.06; O 90: -1.70 -0.06 -2.16; O 74: 0.84 -0.92 -2.54; O 137: 4.14 0.04 0.88; O 82: 3.77 2.32 -1.40; Ga 1: 4.45 0.67 -0.86; O 103: 1.18 4.05 0.08; O 136: 1.54 -1.11 2.53; O 105: 0.84 2.44 -2.51; Zn 48: 0.11 0.76 -3.12; O 114: 2.76 1.77 3.18; O 111: -0.03 2.80 2.48; Zn 62: -0.88 -1.86 -2.66; O 134: 2.44 -2.33 -0.17; Zn 70: -1.36 1.26 3.00; O 140: -3.66 -0.40 0.19; O 144: 4.18 3.52 1.00; O 78: 4.11 -0.73 -1.99; Zn 35: 2.76 2.45 -3.09; Ga 7: 1.16 2.32 3.86; Zn 42: 2.82 -2.40 1.80; Ga 5: 0.44 4.44 1.76", "about_this_form": ["A wider search in r²SCAN has since found a lower form at this site and charge.", "In r²SCAN this form's highest filled level lies over the conduction edge or within 0.3 eV of it, so in a larger cell the band may take its electrons.", "The perfect film here is a lower form of the cell, to which the search for this defect led, though the drawn atoms are the first form's.", "Its H is bonded as at charge +1, and metals nearby trap the two further electrons. Except in Ga-rich films with no In, such forms nearly always lie over their site's form at +1 in HSE06, even with the Fermi level at the conduction edge."], "atoms": [{"line": "O 1s of atom 78", "is": "the most changed O within 4 Å", "neighbours_(and_how_many_O_each_metal_has)": "Ga at 1.83 Å (4 O), Zn at 1.91 Å (4 O), Zn at 1.95 Å (4 O)", "from_the_defect_Å": 3.77, "in_the_perfect_film": "Ga at 1.84 Å (4 O), Zn at 1.96 Å (4 O), Zn at 2.06 Å (4 O), Zn at 2.15 Å (4 O)", "moved_from_there_Å": 0.37, "initial-state_shift_in_r²SCAN_eV": -0.76, "of_which_the_change_from_the_perfect_film_eV": -0.49, "shift_with_the_hole_eV": {"r²SCAN": -0.66, "LAK": -0.66, "HSE06": -0.7}}, {"line": "Zn 2p of atom 63", "is": "the nearest metal to an H on metal", "neighbours": "O at 1.92, 1.96 and 2.31 Å; H at 1.62 Å; nearest metal Zn at 2.92 Å", "from_the_defect_Å": 1.62, "in_the_perfect_film": "O at 1.94, 1.96, 1.96 and 2.15 Å; nearest metal Zn at 2.82 Å", "moved_from_there_Å": 0.92, "initial-state_shift_in_r²SCAN_eV": 0.82, "of_which_the_change_from_the_perfect_film_eV": 0.82, "shift_with_the_hole_eV": {"r²SCAN": 0.2, "LAK": 0.17, "HSE06": 0.15}}, {"line": "Zn 2p of atom 24", "is": "a metal with a share of the trapped electrons", "neighbours": "O at 1.90, 2.10 and 2.15 Å; nearest metal Zn at 2.37 Å", "from_the_defect_Å": 1.97, "in_the_perfect_film": "O at 1.88, 2.01, 2.02 and 2.12 Å; nearest metal Zn at 2.61 Å", "moved_from_there_Å": 0.06, "s_electrons_gained_in_r²SCAN": 0.12, "initial-state_shift_in_r²SCAN_eV": 0.52, "of_which_the_change_from_the_perfect_film_eV": 0.3, "shift_with_the_hole_eV": {"r²SCAN": -0.44, "LAK": -0.5, "HSE06": -0.56}}, {"line": "Zn 2p of atom 64", "is": "a metal with a share of the trapped electrons", "neighbours": "O at 1.99, 1.99 and 2.02 Å; nearest metal Zn at 2.43 Å", "from_the_defect_Å": 1.76, "in_the_perfect_film": "O at 1.95, 1.95, 1.98 and 2.04 Å; nearest metal Zn at 2.72 Å", "moved_from_there_Å": 0.32, "s_electrons_gained_in_r²SCAN": 0.04, "initial-state_shift_in_r²SCAN_eV": 0.25, "of_which_the_change_from_the_perfect_film_eV": 0.39, "shift_with_the_hole_eV": {"r²SCAN": -0.58, "LAK": -0.65, "HSE06": -0.67}}], "other_atoms_within_4_Å": {"columns": "the atom (and its neighbours), its distance from the defect in Å, its initial-state shift in r²SCAN, and the change in that from the perfect film, in eV", "rows": ["Zn 46 (3 O, was 4 O) 1.79 0.36 0.45", "Zn 61 (4 O and 1 H, was 4 O) 1.82 0.27 -0.16", "O 109 (GaZn3) 2.60 0.16 -0.33", "O 138 (GaZn3) 2.67 0.38 -0.08", "O 127 (GaZn2) 2.71 -0.22 -0.25", "Zn 66 (4 O) 2.73 0.02 -0.12", "O 90 (GaZn3) 2.75 0.19 -0.14", "O 74 (Zn4) 2.83 -0.02 0.08", "O 137 (GaZn2) 2.85 -0.56 -0.15", "O 82 (GaZn3) 3.06 -0.11 -0.12", "Ga 1 (4 O) 3.11 -0.45 -0.20", "O 103 (GaZn3) 3.11 0.02 -0.29", "O 136 (Zn4) 3.12 0.08 -0.04", "O 105 (Zn4) 3.16 0.15 -0.01", "Zn 48 (4 O) 3.21 0.15 -0.02", "O 114 (GaZn2) 3.33 -0.43 -0.25", "O 111 (Ga2Zn) 3.33 -0.47 -0.04", "Zn 62 (4 O, was 5 O) 3.36 0.63 0.21", "O 134 (Zn4) 3.38 -0.31 0.07", "Zn 70 (4 O) 3.53 -0.26 -0.06", "O 140 (Ga2Zn) 3.69 -0.04 -0.10", "O 144 (GaZn2) 3.77 -0.51 -0.13", "Zn 35 (4 O) 3.81 -0.37 -0.05", "Ga 7 (4 O) 3.92 -0.67 -0.07", "Zn 42 (4 O) 3.94 -0.48 -0.01", "Ga 5 (4 O) 3.97 -0.52 -0.10"]}, "initial-state_shifts_in_r²SCAN_of_the_cell's_83_O": {"mean_change_from_the_perfect_film_of_the_16_within_4_Å_eV": -0.14, "greatest_eV": {"here": 1.0, "at_the_same_sites_in_the_perfect_film": 0.92}, "number_over_+0.8_eV": {"here": 2, "at_the_same_sites_in_the_perfect_film": 3}}, "rough_addition_to_the_shifts_beside_the_defect_if_it_were_alone,_with_no_background_or_free_carriers,_as_a_point_charge_in_the_film's_calculated_static_permittivity_eV": -0.25, "mean_seconds_for_one_hole_on_16_vCPUs,_with_the_last_two_starting_from_r²SCAN's_orbitals": {"the start in PBEsol": 264, "r²SCAN": 343, "LAK": 375, "HSE06": 2798}, "run_times": ["r²SCAN ground state, with core levels and field gradients, in VASP, 2 runs (156 atoms): 482 to 676 s each on 16 vCPUs (AMD EPYC).", "single points with a core hole in r²SCAN, then LAK, then HSE06, in VASP, 4 runs (156 atoms): 2,231 to 4,810 s each on 16 vCPUs (AMD EPYC, Intel Xeon).", "LAK ground state, with core levels and field gradients, in VASP (156 atoms): 797 s on 16 vCPUs (AMD EPYC).", "HSE06 ground state, with core levels and field gradients, in VASP (156 atoms): 3,807 s on 16 vCPUs (AMD EPYC)."]}